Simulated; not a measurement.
{"formula": "CaNiRuGe2", "space_group": "I-4m2", "property": "electric field gradients and quadrupole couplings", "method": {"name": "r²SCAN", "program": "our DFT code", "known_error": "In our tests on 74 crystals, 83 quadrupole couplings of various elements lay typically 10% from the measured ones, and within 25% four times in five, though small ones can be far off."}, "notes": ["The gradients are for atoms at rest. Vzz is the tensor's principal value of largest size. A coupling is the size of eQVzz/h, for the isotope's tabulated quadrupole moment Q (Stone, IAEA, INDC(NDS)-0833, 2021).", "The gradient at Ni is less sure than the known error says. In our repeats of gradients over 0.3 × 10²¹ V/m² that passed our other checks, our DFT code's and VASP's sizes differed by over a quarter at 17 of 48 sites of Ni and 12 of 44 of Ir, against 4% of all others."], "caution": "Some of these results are doubtful; see the notes after them.", "values": {"sites": {"Ca": {"Vzz_1e21_V_per_m2": -1.83, "asymmetry": 0.0, "Vzz_axis": "along c", "isotope": "43Ca", "quadrupole_coupling_size_MHz": 1.81, "highest_NQR_line_MHz": 0.387}, "Ni": {"Vzz_1e21_V_per_m2": -0.84, "asymmetry": 0.0, "isotope": "61Ni", "quadrupole_coupling_size_MHz": 3.3, "highest_NQR_line_MHz": 1.65}, "Ru": {"Vzz_1e21_V_per_m2": -2.49, "asymmetry": 0.0, "isotope": "101Ru", "quadrupole_coupling_size_MHz": 27.7, "highest_NQR_line_MHz": 8.3}, "Ge": {"Vzz_1e21_V_per_m2": -7.17, "asymmetry": 0.61, "isotope": "73Ge", "quadrupole_coupling_size_MHz": 34.0, "highest_NQR_line_MHz": 5.49}}}, "structure": {"cell": {"a": 4.033, "c": 10.527}, "sites": [["Ca", "2a", 0, 0, 0], ["Ni", "2c", 0, 0.5, 0.25], ["Ru", "2d", 0, 0.5, 0.75], ["Ge", "4e", 0, 0, 0.3728]], "relaxed_in": "r²SCAN", "starting_structure": "a calculated one from the Open Quantum Materials Database"}, "ground_state": {"method": "r²SCAN", "program": "our DFT code", "energy_above_hull_meV_per_atom": 0, "magnetic_order": "none"}, "notes_on_the_results": {"notes": ["At Ni, Ru and Ge, a coarser mesh of k-points may change the gradient by up to a quarter, or by 0.04 × 10²¹ V/m² where it is small."]}, "run_times": {"this_property": ["Our DFT code, r²SCAN single point with electric field gradients, 2 runs (5 atoms): 30 s (2,048 k-points) and 43 s (4,608 k-points) on 4 vCPUs (AMD EPYC)."]}}